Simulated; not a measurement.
{"formula": "C18H12CrF6", "space_group": "P-1", "property": "spin–orbit splittings at the band edges", "method": {"name": "r²SCAN with spin–orbit coupling", "program": "dft", "known_error": "In our tests on 11 semiconductors with no atom heavier than tellurium, r²SCAN's split-off energies were typically 5% under the measured ones (in Carrier and Wei, arXiv:cond-mat/0403409), while its gaps are usually too narrow, and its spin splittings have had only one test against measurement (Sakano et al., arXiv:1205.3005)."}, "notes": ["The bands, and so the gap, were made self-consistent with spin–orbit coupling, with no atom moved.", "The crystal has an inversion, which with time reversal keeps every level twofold, so no band's spins are split.", "Coordinates of k are in the reciprocal axes of the conventional cell."], "caution": "The crystal's structure or ground state is in some doubt; see the notes after the results.", "structure": {"cell": {"a": 6.278, "b": 7.287, "c": 8.809, "alpha": 96.24, "beta": 100.36, "gamma": 112.86}, "sites": [["Cr", "1a", 0, 0, 0], ["C", "2i", 0.0206, 0.1071, 0.2402], ["C", "2i", 0.0126, 0.2559, 0.1515], ["C", "2i", 0.1908, 0.0261, 0.2333], ["C", "2i", 0.1743, 0.3232, 0.0552], ["C", "2i", 0.3539, 0.0941, 0.138], ["C", "2i", 0.3451, 0.2422, 0.0483], ["C", "2i", 0.3536, 0.4506, 0.6035], ["C", "2i", 0.353, 0.5982, 0.5169], ["C", "2i", 0.5007, 0.3531, 0.5865], ["H", "2i", 0.1237, 0.6878, 0.8473], ["H", "2i", 0.1101, 0.9511, 0.6918], ["H", "2i", 0.1899, 0.9063, 0.2963], ["H", "2i", 0.16, 0.4292, -0.019], ["H", "2i", 0.479, 0.0268, 0.1288], ["H", "2i", 0.4615, 0.2874, 0.969], ["F", "2i", 0.2152, 0.4033, 0.7043], ["F", "2i", 0.2159, 0.6958, 0.5351], ["F", "2i", 0.5001, 0.2107, 0.6697]], "relaxed_in": "r²SCAN+rVV10", "starting_structure": "a measured one from the Crystallography Open Database"}, "values": {"r²SCAN_gap_without_the_coupling_eV": 1.23, "r²SCAN_gap_with_the_coupling_eV": 1.23, "valence_top_at": "near k = (−0.46, 0.54, 0.5)", "conduction_bottom_at": "Γ", "valence_spin_splitting_meV": 0, "valence_spin_splitting_coefficient_α_eV_Å": 0, "conduction_spin_splitting_meV": 0, "conduction_spin_splitting_coefficient_α_eV_Å": 0}, "ground_state": {"method": "r²SCAN+rVV10", "program": "dft", "energy_above_hull_meV_per_atom": 395, "magnetic_order": "none"}, "notes_on_the_results": {"notes": ["Without the coupling, neither edge is a threefold level that lies clear of the other bands, so no split-off energy is given.", "The remaining notes are on the crystal's structure and ground state.", "Its volume ends 10% smaller than in the measured structure from which it began. The calculation leaves out thermal and zero-point expansion.", "In our tests on crystals of molecules, so narrow a gap in r²SCAN+rVV10 was typically 25 to 40% narrower than HSE06's."]}, "run_times": {"this_property": ["r²SCAN single point, 2 runs (37 atoms): 8 s (36 k-points) and 16 s (120 k-points) on 16 vCPUs (AMD EPYC).", "r²SCAN single point with band energies, 2 runs (37 atoms, 36 k-points): 8 s (bands at 29 k-points) and 12 s (bands at 117 k-points) on 16 vCPUs (AMD EPYC).", "r²SCAN+SOC single point with band energies (37 atoms, 36 k-points, with a search for the band edges over many further k-points): 23 s on 16 vCPUs (AMD EPYC).", "Together these used 18 vCPU-minutes."]}}